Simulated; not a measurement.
{"series": "Mo on Ga's site in GaAs, at each charge, as a scatterer of heat", "what_changes": "the charge", "about": "These values are gathered from the members' own records, and the series may have further members that aren't given here. A pair of members is compared in the methods that have both. The methods disagree on it if two put it in opposite orders, each by more than any stated margin, and it's otherwise too close to tell if one is within that margin. Signs are counted likewise. A percentage is null where the mean size is within the margin. Agreement between methods doesn't show that they're right.", "quantities": [{"quantity": "the thermal resistivity that 1e20 defects per cm³ add at 300 K, in m K/kW", "methods_and_checks": ["Each value is from VASP's force constants in that method, our T-matrix for one defect, and phono3py's Boltzmann equation, with our own sum over the three lowest branches. HSE06 and PBEsol take part of their force constants from r²SCAN, so the three aren't independent. Scattering by free carriers is left out, and for dopants that give them the measured added resistivity is typically four times r²SCAN's. For other impurities r²SCAN's is typically off by a factor of 1.6, either way. Both missed our pass mark of 1.5. Defects nearly always lower the conductivity, so the tally of signs says little here."], "members": [{"member": "a charge of +1", "r²SCAN": 7.12, "HSE06": 7.5, "PBEsol": 9.65}, {"member": "a charge of −1", "r²SCAN": 4.29, "HSE06": 3.95, "PBEsol": 6.55}], "agreement": {"all methods": {"on_each_member's_sign": {"agree": 2, "disagree": 0}, "on_each_pair's_order": {"agree": 1, "disagree": 0}}, "HSE06 against r²SCAN": {"on_each_member's_sign": {"agree": 2, "disagree": 0}, "on_each_pair's_order": {"agree": 1, "disagree": 0}, "mean_difference": 0.02, "mean_absolute_difference_as_percent_of_the_mean_size": 6.3, "mean_absolute_difference_in_changes_between_members_as_percent_of_their_mean_size": 25.4}, "PBEsol against r²SCAN": {"on_each_member's_sign": {"agree": 2, "disagree": 0}, "on_each_pair's_order": {"agree": 1, "disagree": 0}, "mean_difference": 2.4, "mean_absolute_difference_as_percent_of_the_mean_size": 42.0, "mean_absolute_difference_in_changes_between_members_as_percent_of_their_mean_size": 9.5}}}, {"quantity": "the fall in the conductivity, as a mean over directions, at 300 K with 1e20 defects per cm³, in per cent", "methods_and_checks": ["Each value is from VASP's force constants in that method, our T-matrix for one defect, and phono3py's Boltzmann equation, with our own sum over the three lowest branches. HSE06 and PBEsol take part of their force constants from r²SCAN, so the three aren't independent. Scattering by free carriers is left out, and for dopants that give them the measured added resistivity is typically four times r²SCAN's. For other impurities r²SCAN's is typically off by a factor of 1.6, either way. Both missed our pass mark of 1.5. Defects nearly always lower the conductivity, so the tally of signs says little here."], "members": [{"member": "a charge of +1", "r²SCAN": 23.5, "HSE06": 26.0, "PBEsol": 26.3}, {"member": "a charge of −1", "r²SCAN": 15.6, "HSE06": 15.6, "PBEsol": 19.5}], "agreement": {"margin": 1.0, "all methods": {"on_each_member's_sign": {"agree": 2, "disagree": 0}, "on_each_pair's_order": {"agree": 1, "disagree": 0}}, "HSE06 against r²SCAN": {"on_each_member's_sign": {"agree": 2, "disagree": 0}, "on_each_pair's_order": {"agree": 1, "disagree": 0}, "mean_difference": 1.25, "mean_absolute_difference_as_percent_of_the_mean_size": 6.4, "mean_absolute_difference_in_changes_between_members_as_percent_of_their_mean_size": 31.6}, "PBEsol against r²SCAN": {"on_each_member's_sign": {"agree": 2, "disagree": 0}, "on_each_pair's_order": {"agree": 1, "disagree": 0}, "mean_difference": 3.35, "mean_absolute_difference_as_percent_of_the_mean_size": 17.1, "mean_absolute_difference_in_changes_between_members_as_percent_of_their_mean_size": 13.9}}}, {"quantity": "the guest's mean stiffness against being moved alone, as a change in per cent from that of the atom that it replaces", "methods_and_checks": ["Each value is from VASP's force constants in that method, our T-matrix for one defect, and phono3py's Boltzmann equation, with our own sum over the three lowest branches. HSE06 and PBEsol take part of their force constants from r²SCAN, so the three aren't independent. Scattering by free carriers is left out, and for dopants that give them the measured added resistivity is typically four times r²SCAN's. For other impurities r²SCAN's is typically off by a factor of 1.6, either way. Both missed our pass mark of 1.5."], "members": [{"member": "a charge of +1", "r²SCAN": 53.0, "HSE06": 44.0, "PBEsol": 62.0}, {"member": "a charge of −1", "r²SCAN": 88.0, "HSE06": 77.0, "PBEsol": 96.0}], "agreement": {"margin": 2.0, "all methods": {"on_each_member's_sign": {"agree": 2, "disagree": 0}, "on_each_pair's_order": {"agree": 1, "disagree": 0}}, "HSE06 against r²SCAN": {"on_each_member's_sign": {"agree": 2, "disagree": 0}, "on_each_pair's_order": {"agree": 1, "disagree": 0}, "mean_difference": -10.0, "mean_absolute_difference_as_percent_of_the_mean_size": 14.2, "mean_absolute_difference_in_changes_between_members_as_percent_of_their_mean_size": 5.7}, "PBEsol against r²SCAN": {"on_each_member's_sign": {"agree": 2, "disagree": 0}, "on_each_pair's_order": {"agree": 1, "disagree": 0}, "mean_difference": 8.5, "mean_absolute_difference_as_percent_of_the_mean_size": 12.1, "mean_absolute_difference_in_changes_between_members_as_percent_of_their_mean_size": 2.9}}}]}